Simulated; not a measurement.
{"material": "amorphous Sb₁₁Ge₁₀Se₇₉", "nominal_atomic_percent": {"Ge": 10.0, "Sb": 11.0, "Se": 79.0}, "how_its_cells_were_made": "A learned potential (a NEP) cooled 6 melts of about 100 atoms (starting temperature 1200 K) at 0.7 K/ps, under 0.3 GPa, and another, PET-MAD, annealed them. VASP, in r²SCAN+rVV10 without spin, then relaxed each glass's atoms and volume at 0 K. The melts were cooled under a load, which was chosen to bring six trial glasses near their measured densities. So fast a quench leaves more disorder than a real glass has, and the composition may really crystallise or unmix.", "cell": "Number 5 of 6. One cell's values scatter about the glass's.", "atoms_in_the_cell": {"Ge": 10, "Sb": 10, "Se": 77}, "structure": {"method": "A learned potential's quench, last relaxed in r²SCAN+rVV10 by our DFT code.", "cubic_cell_side_angstrom": 14.417, "positions_angstrom": {"Ge": [[1.4, 1.58, 6.53], [0.27, 11.84, 0.64], [10.53, 9.33, 6.44], [3.3, 12.64, 6.8], [7.32, 5.25, 13.13], [11.76, 11.42, 0.54], [10.65, 12.04, 4.01], [10.93, 13.25, 11.71], [2.84, 11.04, 12.64], [11.32, 4.84, 8.26]], "Sb": [[8.06, 8.71, 14.05], [5.71, 2.9, 5.53], [12.92, 2.68, 4.78], [14.19, 7.48, 8.98], [3.49, 7.35, 11.58], [10.45, 5.45, 11.44], [0.11, 5.33, 11.97], [3.91, 0.83, 8.85], [10.5, 5.84, 0.6], [6.45, 12.27, 13.63]], "Se": [[12.96, 13.36, 1.22], [12.98, 7.36, 11.26], [1.72, 14.4, 2.56], [3.47, 9.98, 0.23], [11.73, 2.63, 13.66], [8.65, 2.62, 8.23], [7.67, 2.67, 1.78], [1.74, 11.41, 5.55], [1.77, 8.05, 2.74], [12.86, 11.44, 4.58], [2.19, 9.52, 10.94], [13.48, 9.79, 0.88], [10.59, 8.18, 13.86], [6.51, 12.31, 8.56], [7.25, 8.86, 8.21], [7.3, 4.78, 4.87], [5.21, 12.63, 2.9], [13.38, 5.71, 0.48], [4.7, 3.77, 11.1], [11.95, 3.67, 10.2], [12.97, 3.47, 1.05], [4.49, 4.18, 7.5], [9.52, 0.2, 13.08], [5.59, 12.03, 6.44], [10.39, 14.31, 4.77], [6.94, 13.94, 3.82], [7.35, 1.3, 6.86], [1.74, 1.69, 12.15], [5.02, 9.31, 4.31], [11.77, 11.21, 12.59], [1.63, 3.71, 5.47], [10.97, 9.4, 8.82], [4.17, 1.44, 11.58], [7.47, 7.28, 11.89], [1.03, 12.53, 12.93], [11.87, 11.58, 8.83], [10.45, 3.25, 6.7], [5.23, 7.15, 3.6], [6.06, 5.49, 8.63], [5.68, 7.45, 7.25], [8.85, 3.4, 3.74], [9.6, 6.23, 9.09], [1.52, 5.72, 9.69], [1.85, 6.54, 13.43], [8.29, 10.85, 12.58], [3.33, 1.01, 1.16], [1.22, 9.78, 7.18], [7.71, 5.82, 0.97], [0.91, 6.99, 4.65], [0.72, 3.1, 3.38], [3.38, 0.43, 5.83], [6.32, 10.57, 2.72], [9.35, 7.3, 5.99], [1.64, 2.1, 8.82], [13.54, 1.13, 12.92], [3.49, 6.71, 1.97], [9.18, 7.7, 3.7], [8.58, 3.62, 12.01], [4.96, 8.59, 13.43], [2.27, 7.83, 6.39], [9.77, 11.34, 1.85], [10.06, 12.92, 9.51], [2.71, 12.91, 9.04], [11.23, 6.81, 2.89], [2.19, 2.58, 14.29], [13.83, 0.5, 5.93], [2.01, 12.09, 2.23], [8.06, 0.35, 1.91], [12.49, 9.19, 5.09], [11.32, 1.36, 3.17], [12.98, 6.03, 7.1], [4.64, 12.34, 11.74], [12.71, 0.28, 10.94], [7.36, 14.3, 12.22], [5.06, 4.52, 13.29], [9.21, 11.17, 5.7], [6.03, 10.29, 9.66]]}}, "density": {"method": "The volume that VASP's r²SCAN+rVV10 gave after the learned potential's quench.", "known_error": "It was about 4% under the measured density in 32 chalcogenide glasses and films.", "g_per_cm3": 4.45}, "thermal_conductivity": {"method": "Calculated by the harmonic theory of Allen and Feldman, in r²SCAN+rVV10 without spin, by our plane-wave PAW DFT code. That relaxed the cell's atoms again at its volume, to 0.003 eV/Å, and found its force constants by perturbation theory, at 300 eV and Γ. They were interpolated to 4×4×4 wavevectors, with the long-ranged forces of the Born charges. A mode's diffusivity sums its couplings to the others by the heat flux, and we gave that sum's delta function a Gaussian's standard deviation of 0.36 meV, which is four spacings of the lower half of the modes. The modes have Bose–Einstein statistics, and the structure is frozen at every temperature. Anharmonicity, the long free paths of sound waves, any electrons' heat and a film's interfaces are left out.", "known_error": "It usually reads low, and it failed its check on changes. For about 35 chalcogenide glasses and films at room temperature, it gave a median of about 0.75 of the measured value, and 0.6 to 1.15 for eight in ten. Most bulk selenides read about 0.7, as did Ge₂Sb₂Te₅, the best-measured film, while one laboratory's films and two Te-rich glasses mostly read high. It followed the changes among bulk Ge–Ga–Se glasses, but among like tellurides it did worse than assuming none. Other temperatures are unchecked, and many such glasses soften or crystallise below 600 K.", "at_300_k_w_per_m_k": 0.137, "along_x_y_and_z_at_300_k_w_per_m_k": [0.15, 0.128, 0.131], "by_temperature_w_per_m_k": {"100 K": 0.126, "150 K": 0.132, "200 K": 0.135, "250 K": 0.136, "300 K": 0.137, "400 K": 0.137, "500 K": 0.138, "600 K": 0.138}}, "dielectric_response": {"method": "Perturbation theory in r²SCAN+rVV10 by our DFT code, on one shifted k-point, with the ions' part from the harmonic modes at Γ. One soft mode can dominate that part in a cell.", "known_error": "These weren't checked against measurements, and defect levels in a quenched cell's gap can inflate them. In 99 chalcogenide cells the electronic constant was a median 6% above that of a method in VASP, and the static one 9%.", "electronic_dielectric_constant": 7.71, "static_dielectric_constant": 11.5, "mean_born_charges_e": {"Ge": 2.46, "Sb": 2.65, "Se": -0.66}}, "run_times": ["r²SCAN+rVV10 relaxation, perturbation theory with a field and Allen–Feldman sums in our DFT code (97 atoms): 1,109 s on 16 vCPUs (AMD EPYC)."]}